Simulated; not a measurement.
{"film": "Ru", "face": "Ru(0001)", "precursor": "Ru(EtCp)(dmpd)", "co_reactants": ["chd"], "abbreviations": {"dmpd": "2,4-dimethylpentadienyl, C7H11", "Hdmpd": "2,4-dimethyl-1,3-pentadiene, C7H12", "EtCpH": "1-ethylcyclopentadiene, C7H10", "EtCp": "ethylcyclopentadienyl, C7H9", "chd": "1,3-cyclohexadiene, C6H8"}, "about": "A calculated cycle of thermal atomic layer deposition (ALD), in growth on one face of the film itself, so it says nothing of nucleation on another material. Its values are calculated, and use a measurement only where they say so. The precursor and the process may never have been tried, and volatility wasn't calculated. * marks an adsorbed species, (g) a gas and (s) a solid. Formulas show which atoms are joined, and no multiple bonds.", "caveat": "In rev-vdW-DF2's tests of this slab with Cl, CO and an adatom, a finer k-mesh than the energies' moved an energy of adsorption by up to 0.01 eV (0.5%), a wider cell (where the site was the same) by 0.01 eV (0.6%), and more held layers by 0.07 eV (3.3%), where the percentages are of those energies' mean size.", "series": ["Thermal ALD on Ru(0001) with chd, in which the metal's precursor changes", "Thermal ALD on Ru(0001) from Ru(EtCp)(dmpd), in which the co-reactant changes", "Thermal ALD from Ru(EtCp)(dmpd) and chd, in which the film or its face changes"], "conditions": "Ru(EtCp)(dmpd) at 10 Pa for 2 s, then chd at 100 Pa for 10 s, each followed by 5 s in vacuum.", "method": {"slab": "The slab was cut from the crystal at rev-vdW-DF2's lattice (a = 2.711, c = 4.276 Å), and is 6.4 Å thick, with its lowest 50% of atoms held.", "dft": "Plane-wave PAW DFT in our DFT code. Each adsorbed fragment and each step was calculated alone on a slab about 11 to 14 Å wide. Learned potentials proposed poses and paths, and rev-vdW-DF2 gave the structures and the adsorbates' harmonic vibrations. r²SCAN+rVV10, optB88-vdW and RPBE are single points on those. optB88-vdW is close kin to rev-vdW-DF2, so their agreement shows little. RPBE has no dispersion, and can leave a molecule unbound on those structures, which acts as a false barrier to its landing, so its kinetics means little for bulky precursors.", "network": "The steps were listed by rule: the loss of each ligand, the scissions of small fragments, chosen transfers of H and of ligands, and the ways to volatile products. A step outside that list may be faster. A metal complex or silane that any of our cycles doses is taken only in the pose in which it lands, even where a step makes it on the face. Some have a form that is lower by 0.2 to about 2 eV, so such a step can be far too slow. A larger ligand breaks down only by the one or two routes that a rough search with the learned potential PET-MAD found easiest, and takes H in one order. That choice matters: for one Ru precursor, adding other cycles' carbon fragments cut the growth 7 to 600 times, and the precursor's own deposition thousands of times.", "rates": "Harmonic transition-state theory, on the adsorbates' own modes less a saddle's lowest, with those under 50 cm⁻¹ raised to that, and ideal gases with their full entropy. There's no tunnelling, and equivalent paths count once. Diffusion and a molecule's landing in its adsorbed state are assumed to have no barrier. An atom joins or leaves a solid, with no barrier, as a bare adatom. On a flat face a lone one usually lies well above the solid, so the last ligand may leave more easily at a real step or island. A metal atom can also do so with one of the face's O, as at a kink, and in a further run with one halogen. Either can give etching, which may or may not be real. Where DFT's layers of a compound film's own elements, or of Al or Zn, gather into islands, atoms also pass straight between those and the solids, which can speed etching as well as growth, though a step's values are a lone adatom's. Other atoms first have to leave theirs.", "simulation": "Our own mean-field rate equations, with 15 sites a nm² and nothing fitted to measurements, ran from the clean face for up to 100 cycles. Residues can go on building up for thousands, so even a growth that isn't marked as still changing may later fall, or stop. By-products never return, one with a metal, Si or B but no C or H leaves no faster than its vapour pressure in that functional allows (where it isn't also a reactant, and the calculated solids and 100 Pa of O2 can make it up; RPBE's is often many powers of ten above the others', and can give false etching), and the face keeps its structure. In a cycle, residues stay on top and block the face, and a solid that their chemical potentials favour is only noted. The precursor was also run by itself, on the steps that all its cycles on this face share, and once more with its metal's carbides, nitrides, oxides and phosphides free to grow and one atomic layer of the film within reach. Any carbon of its own can also become graphite, with no barrier, in a third such run, and in no other. In those three its own O, and its N except on a nitride, are crowded as its other fragments are. No other solid has a surface of its own, so the model can miss the growth of an oxide that ends a real window. The cycles ended sooner only where they repeated exactly, or were very slow to integrate. Any others are marked as still changing if their deposit varied by over 5% plus 0.005 atoms a nm² in the last 30, unless they swing. A swing's mean can depend on the time steps. Bare foreign adatoms that are under 1e-20 a site name no solid, unless the face also holds islands of them, or bare carbon chains.", "crowding": "A fragment's binding weakens as in DFT's layers of it, or of one with the same two or more atoms other than H, and steeply beyond the densest, which a small cell can make too sharp for a large ligand. Any other, and NH3, is raised by the layer's spreading pressure times its van der Waals footprint, and if it's volatile by at most its binding. Any attraction in DFT's layers is left out, unless single atoms gather into islands. A gas with a calculated vapour pressure counts as volatile above 1e-4 Pa, a sharp switch that can itself start or stop the growth. Only this cycle's own layers lend their curves, so another cycle on this face may crowd the same fragment differently. A molecule that may lie on top of the layer takes almost no room, so one that evaporates slowly can pile up past a layer. A metal complex's saddle is raised as its reactants are, and any other by the mean of its two sides. There are no hydrogen bonds between unlike species, so NH3 and H2O are hindered too much. In 5678 of our rev-vdW-DF2 calculations of a fragment or a saddle in a layer of another, made after this rule was chosen, the mean rise was 0.52 eV, and 0.80 eV by this rule, whose mean error was 0.50 eV (77% of the rises' mean size). 40% of those layers were of O, CO, Cl or F, and 75% on pure metals. A full layer can jam, since a step's products need their whole size in it, which can give a false lack of growth. Growth can be very sensitive to those sizes: making one residue 7% smaller cut one cycle's a hundredfold, and giving fragments that differ only in H their own sizes, in place of one, moved some onsets by over 200 K, in several functionals alike. The model also assumes that H crowds only H, that bare metal atoms crowd only each other, that a co-reactant's own O, N, halogen, Si, B, Al or Zn species crowd only each other (but for O beside a halide or oxide precursor), and that all the rest crowd each other. In DFT's layers those groups do crowd each other. The assumption stands in for a real layer's defects and for reactions on top of it, so the groups' amounts can add up to more than a real face holds. One further run has a single group. Where a layer was calculated in two cells, and its lone fragment binds more strongly in the wider one than in the narrower, that gain is left out, as is any smaller repulsion."}, "checks_against_measurements": ["This model missed our pass mark against published processes (70% of each outcome right, and temperatures within 50 K, better than guessing their median and 75% in order). So did an earlier version, whose cases guided its changes. It ran at its own doses, on flat faces, and is fitted to no case, but wasn't built blind to any. Growth counted, self-limited or not, at any temperature that the paper tried, unless one foreign solid stayed favoured. The figures are rev-vdW-DF2's. Its new cases are too few for a pass. Of 6 processes that grew the metal, it grew it in 3, but all of those are just old cases with one more dose. In 6 that grew an oxide or a nitride, it grew no metal, but nothing else either. For 7 precursors, its temperatures of decomposition were a mean 219 K from the published ones (42% of the absolute temperature; +162 K with its sign), or 120 K (23%; +40 K) if their carbon can become graphite, against 85 K for guessing their median. Many of the published ones are only upper bounds, and one is disputed. On the old cases, which are no test of the changes, it grew the metal in 19 of the 24 that did (RPBE in 4, and rev-vdW-DF2 in 2 if every adsorbate crowds every other), and wrongly in 3 of the 11 that didn't. It was off by 78 K (16%; +58 K) in 18 lowest reported temperatures of growth, against 47 K for guessing, and by 267 K (50%; +255 K) in 8 of decomposition, or 126 K (24%; +37 K) with graphite, against 86 K. Temperatures outside 50 to 650 °C count as those ends, and without graphite 9 of the 15 precursors didn't decompose below 650 °C. Most of the processes that grew the metal burn the ligands of Ru, Rh or Ir, and none confirms the model's growth from a chloride, or of a silicide or an aluminide.", "Against the tabulated enthalpies of 26 whole reactions of 12 precursors (halides, carbonyls and RuO₄), for each molecule of precursor, the mean absolute error was 1.57 eV (47% of the mean size) in rev-vdW-DF2, 1.59 (47%) in r²SCAN+rVV10, 1.94 (57%) in optB88-vdW and 1.76 (52%) in RPBE. Every one was too far uphill in every method, so the methods' spread doesn't show this error. VASP repeated three of them in all but RPBE, and was a further 0.05 to 0.36 eV uphill (2% to 13% of the error). In rev-vdW-DF2, 93 differences between them of over 0.3 eV (5.1 on average) were 15% off, and 95% had the right sign. So rev-vdW-DF2 missed our pass mark (0.5 eV and 15%). For 3 that burn two precursors' ligands, the mean absolute error was 5.53 eV (8.9% of the mean size) in rev-vdW-DF2, 4.46 (7.1%) in r²SCAN+rVV10, 5.67 (9.1%) in optB88-vdW and 4.88 (7.8%) in RPBE. So rev-vdW-DF2 missed our pass mark (the same).", "Against 15 barriers of small molecules on Ru, Rh, Ir and NiAl, derived from measurements (three are those of functionals that match molecular beams, one of them RPBE), the mean absolute error was 0.41 eV (46% of the mean size) in rev-vdW-DF2, 0.50 (55%) in r²SCAN+rVV10, 0.35 (39%) in optB88-vdW and 0.16 (18%) in RPBE. On average rev-vdW-DF2 put the 7 from the gas 0.56 eV (77%) too low, the 5 splittings on the surface 0.29 eV (31%) too low and the 3 recombinations 0.28 eV (22%) too high. In rev-vdW-DF2, 29 differences between them of over 0.2 eV (0.87 on average) were 58% off, and 86% had the right sign. So rev-vdW-DF2 missed our pass mark (0.2 eV and 25%, with differences under 50% off and 85% right in sign). RPBE met it. Trends between faces are barely tested. No measured case had a halogen, a precursor or a large ligand, or was on Mo or a silicide.", "Against 9 binding energies of H, O and small molecules on Ru, Rh and Ir, derived from measurements, the mean absolute error was 0.33 eV (29% of the mean size) in rev-vdW-DF2, 0.49 (43%) in r²SCAN+rVV10, 0.33 (29%) in optB88-vdW and 0.29 (25%) in RPBE. In rev-vdW-DF2, all of them were too strong. RPBE's error is mostly that of NH₃ and two alkanes, which it binds too weakly or not at all. In rev-vdW-DF2, 7 differences between them of over 0.2 eV (0.61 on average) were 25% off, and 100% had the right sign. So rev-vdW-DF2 missed our pass mark (0.2 eV and 25%, with differences under 50% off and 85% right in sign). Trends between faces are barely tested. No measured case had a halogen, a precursor or a large ligand, or was on Mo or a compound."], "this_network": {"fragments": 88, "steps": {"with a saddle": 106, "with an estimated top": 3}, "layers": 8}, "how_steps_are_given": "Each functional's list is the reaction energy and the barrier (electronic, in eV), and log10 of the rate constant per second at 200, 300 and 400 °C. All are for the bare face, and count from reactants that lie apart, so crowding changes them. A rate is the constant times each reactant's coverage, and a landing's is for one site at its dose's pressure. The bonds and the prefactor are rev-vdW-DF2's, and the prefactor goes with the electronic barrier at 300 °C. The lists of fastest steps rank only scissions, chosen transfers and desorption, and not additions or most other reverse steps, which may be faster.", "cycle": {"simulation": "rev-vdW-DF2's at 400 °C", "outcome": "no growth of Ru, with solid C favoured", "route": "A closed route for one unit of film, which doesn't run at any useful rate. It's pieced together from the commonest steps in any of that simulation's cycles, with a preference for taking up a co-reactant and for ordinary by-products.", "net": {"reaction": "Ru(EtCp)(dmpd)(g) + chd(g) → Ru(s) + cyclo[C(CHCH3)CHCHCHCH](g) + cyclo[CH2CH2CH2CH2CHCH](g) + 2 CH3CCH(g) + 1/2 C2H4(g)", "electronic energy, and free energy at 200, 300 and 400 °C with each gas at 1 bar, in eV": {"rev-vdW-DF2": [3.67, 1.22, 0.75, 0.29], "r²SCAN+rVV10": [3.99, 1.54, 1.08, 0.62], "optB88-vdW": [3.53, 1.08, 0.62, 0.16], "RPBE": [2.8, 0.35, -0.11, -0.57]}, "agreement": "The functionals disagree on the sign at 300 °C, where they differ by up to 1.19 eV, or 186% of its mean size.", "by_other_methods": {"about": "Enthalpy at 298 K, partly from measurement. The gases and the solid's free atoms are in each method, in Gaussians, with rev-vdW-DF2's vibrations. The atoms condense by their elements' measured enthalpies of sublimation (CRC Handbook, 2000), and a compound forms from its elements in rev-vdW-DF2. It has no spin–orbit coupling, whose lowering of a heavy atom would put deposition further downhill. No rate or simulation uses it. Against the tabulated enthalpies of 12 reductions of gaseous halides and oxides by H₂, the mean absolute error was 0.46 eV (20% of the mean size) in ωB97M-V, 0.55 (23%) in ωB97M(2) and 0.35 (15%) in CCSD(T). So ωB97M-V missed our pass mark (0.5 eV and 15%). On the 26 reactions by which the slabs' methods were checked, the mean absolute error was 0.72 eV (21% of the mean size) in ωB97M-V, 0.85 (25%) in ωB97M(2) and 0.32 (9.4%) in CCSD(T). On the 3 that burn ligands, the mean absolute error was 1.68 eV (2.7% of the mean size) in ωB97M-V, 1.68 (2.7%) in ωB97M(2) and 0.32 (2.1%) in CCSD(T) (on the 1 that gave a value). No scored case had Rh or Ir.", "enthalpy_at_25_°C_eV": {"CCSD(T)": 3.58, "ωB97M-V": 3.22, "ωB97M(2)": 3.98}}}, "doses": [{"dose": "Ru(EtCp)(dmpd)", "sum": "Ru(EtCp)(dmpd)(g) + 3 CCHCHC(C)CHC* + 4 CCHC* → Ru(s) + cyclo[C(CHCH3)CHCHCHCH](g) + 3 CCHCHCCHC* + 2 CH3CCH(g) + 4 CCHCHC*", "steps": [{"step": "Ru(EtCp)(dmpd)(g) → Ru(EtCp)(dmpd)*", "rev-vdW-DF2": [-1.49, 0.0, 3.7, 3.6, 3.6], "r²SCAN+rVV10": [-1.93, 0.0, 3.7, 3.6, 3.6], "optB88-vdW": [-1.49, 0.0, 3.7, 3.6, 3.6], "RPBE": [0.62, 0.62, -7.1, -5.9, -5.0]}, {"step": "Ru(EtCp)(dmpd)* → Ru(CH3C(CH)CHC(CH2)CH3)(EtCp)* + H*", "rev-vdW-DF2": [-2.95, 0.38, 10.8, 11.2, 11.5], "r²SCAN+rVV10": [-3.11, 0.36, 11.1, 11.4, 11.6], "optB88-vdW": [-2.75, 0.55, 9.0, 9.7, 10.2], "RPBE": [-1.98, 1.07, 3.5, 5.1, 6.3], "bonds_at_the_saddle": "C–H 1.45 Å", "log10_prefactor": 14.5}, {"step": "Ru(CH3C(CH)CHC(CH2)CH3)(EtCp)* → Ru(EtCp)* + CH3C(CH)CHC(CH2)CH3*", "rev-vdW-DF2": [-0.31, 0.37, 9.3, 9.9, 10.4], "r²SCAN+rVV10": [-0.4, 0.34, 9.7, 10.2, 10.6], "optB88-vdW": [-0.29, 0.43, 8.7, 9.4, 9.9], "RPBE": [-0.49, 0.33, 9.8, 10.3, 10.7], "bonds_at_the_saddle": "Ru–C 2.72 Å", "log10_prefactor": 13.2}, {"step": "Ru(EtCp)* → Ru(cyclo[C(CHCH3)CHCHCHCH])* + H*", "rev-vdW-DF2": [-0.16, 0.72, 6.3, 7.3, 8.1], "r²SCAN+rVV10": [-0.23, 0.71, 6.4, 7.4, 8.2], "optB88-vdW": [0.09, 0.83, 5.1, 6.3, 7.2], "RPBE": [0.87, 1.09, 2.3, 4.0, 5.3], "bonds_at_the_saddle": "C–H 1.62 Å", "log10_prefactor": 13.6}, {"step": "Ru(cyclo[C(CHCH3)CHCHCHCH])* → Ru* + cyclo[C(CHCH3)CHCHCHCH]*", "rev-vdW-DF2": [-0.47, 0.45, 7.8, 8.7, 9.4], "r²SCAN+rVV10": [-0.49, 0.44, 8.0, 8.9, 9.5], "optB88-vdW": [-0.51, 0.43, 8.1, 8.9, 9.6], "RPBE": [-0.56, 0.45, 7.9, 8.8, 9.4], "bonds_at_the_saddle": "Ru–C 2.54 Å", "log10_prefactor": 12.7}, {"step": "CH3C(CH)CHC(CH2)CH3* → CH3C(C)CHC(CH2)CH3* + H*", "rev-vdW-DF2": [-0.42, 0.18, 12.1, 12.3, 12.5], "r²SCAN+rVV10": [-0.47, 0.18, 12.1, 12.4, 12.5], "optB88-vdW": [-0.4, 0.21, 11.8, 12.1, 12.3], "RPBE": [-0.41, 0.2, 11.9, 12.2, 12.4], "bonds_at_the_saddle": "C–H 1.56 Å", "log10_prefactor": 13.9}, {"step": "CH3C(C)CHC(CH2)CH3* → CH3C(C)CHC(CH)CH3* + H*", "rev-vdW-DF2": [-0.51, 0.31, 10.9, 11.3, 11.6], "r²SCAN+rVV10": [-0.6, 0.26, 11.5, 11.8, 12.0], "optB88-vdW": [-0.42, 0.4, 10.0, 10.6, 11.0], "RPBE": [-0.48, 0.34, 10.6, 11.1, 11.4], "bonds_at_the_saddle": "C–H 1.48 Å", "log10_prefactor": 14.0}, {"step": "CH3C(C)CHC(CH)CH3* → CH3C(C)CHC(C)CH3* + H*", "rev-vdW-DF2": [-0.4, 0.16, 12.3, 12.5, 12.6], "r²SCAN+rVV10": [-0.44, 0.16, 12.4, 12.6, 12.7], "optB88-vdW": [-0.39, 0.19, 12.1, 12.3, 12.5], "RPBE": [-0.4, 0.17, 12.2, 12.4, 12.6], "bonds_at_the_saddle": "C–H 1.56 Å", "log10_prefactor": 13.9}, {"step": "CH3C(C)CHC(C)CH3* → CH3C(C)CH* + CH3CC*", "rev-vdW-DF2": [0.49, 1.47, -1.6, 1.1, 2.9], "r²SCAN+rVV10": [0.43, 1.51, -2.0, 0.7, 2.6], "optB88-vdW": [0.57, 1.55, -2.4, 0.4, 2.4], "RPBE": [0.4, 1.47, -1.5, 1.1, 2.9], "bonds_at_the_saddle": "C–C 2.09 Å", "log10_prefactor": 14.0}, {"step": "cyclo[C(CHCH3)CHCHCHCH]* → cyclo[C(CHCH3)CHCHCHCH](g)", "rev-vdW-DF2": [3.75, 3.75, -20.9, -14.0, -9.1], "r²SCAN+rVV10": [4.21, 4.21, -25.8, -18.0, -12.5], "optB88-vdW": [3.57, 3.57, -18.9, -12.3, -7.7], "RPBE": [1.74, 1.74, 0.5, 3.7, 5.9], "log10_prefactor": 19.0}, {"step": "CCHCHC(C)CHC* → CCHCHCCHC* + C*", "times": "3", "rev-vdW-DF2": [-0.17, 0.99, 3.0, 4.8, 6.1], "r²SCAN+rVV10": [-0.28, 1.05, 2.4, 4.3, 5.7], "optB88-vdW": [-0.17, 0.9, 4.0, 5.6, 6.8], "RPBE": [-0.19, 0.83, 4.7, 6.3, 7.3], "bonds_at_the_saddle": "C–C 2.16 Å", "log10_prefactor": 13.5}, {"step": "CH3C(C)CH* → CH3C(C)C* + H*", "rev-vdW-DF2": [0.07, 0.63, 7.6, 8.6, 9.3], "r²SCAN+rVV10": [0.05, 0.65, 7.5, 8.5, 9.2], "optB88-vdW": [0.16, 0.71, 6.8, 7.9, 8.7], "RPBE": [0.14, 0.7, 6.9, 8.0, 8.7], "bonds_at_the_saddle": "C–H 1.66 Å", "log10_prefactor": 14.2}, {"step": "CH3C(C)C* → CH3CC* + C*", "rev-vdW-DF2": [-0.26, 0.82, 5.0, 6.5, 7.6], "r²SCAN+rVV10": [-0.4, 0.82, 5.1, 6.6, 7.6], "optB88-vdW": [-0.23, 0.82, 5.0, 6.5, 7.6], "RPBE": [-0.21, 0.84, 4.9, 6.4, 7.5], "bonds_at_the_saddle": "C–C 2.05 Å", "log10_prefactor": 13.8}, {"step": "CH3CC* + H* → CH3CCH*", "times": "2", "rev-vdW-DF2": [0.12, 0.76, 5.4, 6.8, 7.8], "r²SCAN+rVV10": [0.2, 0.81, 4.8, 6.3, 7.4], "optB88-vdW": [0.07, 0.75, 5.4, 6.8, 7.8], "RPBE": [0.08, 0.75, 5.5, 6.9, 7.9], "bonds_at_the_saddle": "C–H 1.59 Å", "log10_prefactor": 13.5}, {"step": "CH3CCH* → CH3CCH(g)", "times": "2", "rev-vdW-DF2": [3.1, 3.1, -15.6, -9.9, -5.9], "r²SCAN+rVV10": [3.38, 3.38, -18.5, -12.3, -8.0], "optB88-vdW": [2.91, 2.91, -13.5, -8.2, -4.5], "RPBE": [2.11, 2.11, -5.0, -1.2, 1.5], "log10_prefactor": 17.4}, {"step": "CCHC* + H* → CHCHC*", "times": "4", "rev-vdW-DF2": [-0.09, 0.56, 7.3, 8.3, 9.1], "r²SCAN+rVV10": [-0.06, 0.6, 6.9, 8.0, 8.8], "optB88-vdW": [-0.17, 0.56, 7.3, 8.4, 9.1], "RPBE": [-0.14, 0.56, 7.3, 8.4, 9.1], "bonds_at_the_saddle": "C–H 1.67 Å", "log10_prefactor": 13.3}, {"step": "CHCHC* + C* → CCHCHC*", "times": "4", "rev-vdW-DF2": [-0.28, 1.02, 2.0, 3.9, 5.3], "r²SCAN+rVV10": [-0.14, 1.16, 0.5, 2.7, 4.2], "optB88-vdW": [-0.3, 1.04, 1.8, 3.8, 5.1], "RPBE": [-0.34, 1.01, 2.1, 4.0, 5.4], "bonds_at_the_saddle": "C–C 2.00 Å", "log10_prefactor": 12.9}, {"step": "Ru* → Ru(s)", "reaction_energy_eV": {"rev-vdW-DF2": -1.34, "r²SCAN+rVV10": -1.37, "optB88-vdW": -1.26, "RPBE": -1.24}}]}, {"dose": "chd", "sum": "chd(g) + 3 CCHCHCCHC* + 4 CCHCHC* → cyclo[CH2CH2CH2CH2CHCH](g) + 3 CCHCHC(C)CHC* + 1/2 C2H4(g) + 4 CCHC*", "steps": [{"step": "chd(g) → chd*", "rev-vdW-DF2": [-2.48, 0.0, 5.0, 4.9, 4.9], "r²SCAN+rVV10": [-2.89, 0.0, 5.0, 4.9, 4.9], "optB88-vdW": [-2.29, 0.0, 5.0, 4.9, 4.9], "RPBE": [-0.72, 0.0, 5.0, 4.9, 4.9]}, {"step": "CCHCHC* → CHCHC* + C*", "times": "4", "rev-vdW-DF2": [0.28, 1.3, -0.4, 1.9, 3.6], "r²SCAN+rVV10": [0.14, 1.3, -0.4, 2.0, 3.6], "optB88-vdW": [0.3, 1.33, -0.7, 1.7, 3.4], "RPBE": [0.34, 1.35, -1.0, 1.5, 3.2], "bonds_at_the_saddle": "C–C 2.00 Å", "log10_prefactor": 13.4}, {"step": "CCHCHCCHC* + C* → CCHCHC(C)CHC*", "times": "3", "rev-vdW-DF2": [0.17, 1.16, 0.6, 2.7, 4.3], "r²SCAN+rVV10": [0.28, 1.32, -1.2, 1.3, 3.0], "optB88-vdW": [0.17, 1.07, 1.5, 3.5, 4.9], "RPBE": [0.19, 1.01, 2.1, 4.0, 5.3], "bonds_at_the_saddle": "C–C 2.16 Å", "log10_prefactor": 12.9}, {"step": "CHCHC* → CCHC* + H*", "times": "4", "rev-vdW-DF2": [0.09, 0.65, 7.6, 8.6, 9.3], "r²SCAN+rVV10": [0.06, 0.66, 7.5, 8.5, 9.2], "optB88-vdW": [0.17, 0.73, 6.7, 7.9, 8.7], "RPBE": [0.14, 0.7, 7.0, 8.1, 8.9], "bonds_at_the_saddle": "C–H 1.67 Å", "log10_prefactor": 14.3}, {"step": "chd* + H* → cyclo[CH2CH2CH2CHCHCH]*", "rev-vdW-DF2": [0.26, 0.72, 5.2, 6.6, 7.6], "r²SCAN+rVV10": [0.34, 0.78, 4.6, 6.1, 7.2], "optB88-vdW": [0.14, 0.71, 5.3, 6.7, 7.7], "RPBE": [0.05, 0.65, 5.9, 7.2, 8.1], "bonds_at_the_saddle": "C–H 1.43 Å", "log10_prefactor": 12.9}, {"step": "cyclo[CH2CH2CH2CHCHCH]* + H* → cyclo[CH2CH2CH2CH2CHCH]*", "rev-vdW-DF2": [0.66, 0.76, 4.9, 6.4, 7.4], "r²SCAN+rVV10": [0.72, 0.82, 4.3, 5.9, 7.0], "optB88-vdW": [0.6, 0.77, 4.9, 6.4, 7.4], "RPBE": [0.47, 0.69, 5.6, 7.0, 8.0], "bonds_at_the_saddle": "C–H 1.45 Å", "log10_prefactor": 13.1}, {"step": "cyclo[CH2CH2CH2CH2CHCH]* → cyclo[CH2CH2CH2CH2CHCH](g)", "rev-vdW-DF2": [1.47, 1.47, 1.4, 4.2, 6.1], "r²SCAN+rVV10": [1.8, 1.8, -2.0, 1.3, 3.7], "optB88-vdW": [1.37, 1.37, 2.6, 5.1, 6.9], "RPBE": [-0.09, 0.0, 13.0, 13.1, 13.1], "log10_prefactor": 17.1}, {"step": "C* + H* → CH*", "times": "1/2", "rev-vdW-DF2": [-0.05, 0.79, 4.9, 6.4, 7.5], "r²SCAN+rVV10": [0.04, 0.86, 4.2, 5.8, 7.0], "optB88-vdW": [-0.11, 0.79, 5.0, 6.4, 7.5], "RPBE": [-0.12, 0.78, 5.1, 6.6, 7.6], "bonds_at_the_saddle": "C–H 1.62 Å", "log10_prefactor": 13.4}, {"step": "CH* + C* → CHC*", "times": "1/2", "rev-vdW-DF2": [0.3, 1.35, -1.4, 1.1, 2.9], "r²SCAN+rVV10": [0.41, 1.48, -2.8, 0.0, 1.9], "optB88-vdW": [0.32, 1.36, -1.5, 1.1, 2.8], "RPBE": [0.26, 1.31, -0.9, 1.5, 3.2], "bonds_at_the_saddle": "C–C 2.12 Å", "log10_prefactor": 13.0}, {"step": "CHC* + H* → CH2C*", "times": "1/2", "rev-vdW-DF2": [0.1, 0.9, 3.8, 5.4, 6.6], "r²SCAN+rVV10": [0.18, 0.94, 3.3, 5.1, 6.3], "optB88-vdW": [-0.03, 0.91, 3.7, 5.4, 6.6], "RPBE": [-0.05, 0.89, 3.9, 5.6, 6.8], "bonds_at_the_saddle": "C–H 1.48 Å", "log10_prefactor": 13.4}, {"step": "CH2C* + H* → CH2CH*", "times": "1/2", "rev-vdW-DF2": [0.52, 0.62, 6.5, 7.7, 8.5], "r²SCAN+rVV10": [0.57, 0.66, 6.1, 7.3, 8.2], "optB88-vdW": [0.5, 0.62, 6.5, 7.7, 8.5], "RPBE": [0.49, 0.6, 6.7, 7.8, 8.6], "bonds_at_the_saddle": "C–H 1.52 Å", "log10_prefactor": 13.1}, {"step": "CH2CH* + H* → C2H4*", "times": "1/2", "rev-vdW-DF2": [0.31, 0.59, 6.7, 7.9, 8.7], "r²SCAN+rVV10": [0.35, 0.62, 6.4, 7.6, 8.4], "optB88-vdW": [0.27, 0.59, 6.7, 7.9, 8.7], "RPBE": [0.28, 0.58, 6.8, 8.0, 8.7], "bonds_at_the_saddle": "C–H 1.57 Å", "log10_prefactor": 13.1}, {"step": "C2H4* → C2H4(g)", "times": "1/2", "rev-vdW-DF2": [1.45, 1.45, 1.4, 4.1, 6.0], "r²SCAN+rVV10": [1.72, 1.72, -1.5, 1.7, 3.9], "optB88-vdW": [1.28, 1.28, 3.3, 5.6, 7.3], "RPBE": [0.53, 0.53, 11.2, 12.2, 12.9], "log10_prefactor": 16.9}]}]}, "competing_reactions": {"fastest_steps_of_each_reactant_and_ligand": {"Ru(EtCp)(dmpd)*": [{"step": "Ru(EtCp)(dmpd)* → Ru(CH3C(CH)CHC(CH2)CH3)(EtCp)* + H*", "values": "as above"}, {"step": "Ru(EtCp)(dmpd)* → Ru(cyclo[C(CHCH3)CHCHCHCH])(dmpd)* + H*", "rev-vdW-DF2": [-2.78, 0.31, 10.2, 10.6, 10.9], "r²SCAN+rVV10": [-3.01, 0.33, 9.9, 10.4, 10.7], "optB88-vdW": [-2.47, 0.43, 8.9, 9.5, 10.0], "RPBE": [-1.11, 0.55, 7.6, 8.4, 9.1], "bonds_at_the_saddle": "C–H 1.43 Å", "log10_prefactor": 13.3}, {"step": "Ru(EtCp)(dmpd)* → Ru(EtCp)* + dmpd*", "note": "Its top isn't a converged saddle, but is held where a learned potential's was.", "rev-vdW-DF2": [-2.82, 0.77, 5.0, 6.3, 7.2], "r²SCAN+rVV10": [-3.05, 0.83, 4.3, 5.8, 6.8], "optB88-vdW": [-2.63, 0.8, 4.6, 6.0, 7.0], "RPBE": [-2.04, 0.89, 3.7, 5.3, 6.3], "log10_prefactor": 13.1}, {"step": "Ru(EtCp)(dmpd)* → Ru(EtCp)(dmpd)(g)", "rev-vdW-DF2": [1.49, 1.49, 1.3, 4.0, 6.0], "r²SCAN+rVV10": [1.93, 1.93, -3.4, 0.2, 2.7], "optB88-vdW": [1.49, 1.49, 1.3, 4.0, 6.0], "RPBE": [-0.62, 0.0, 13.0, 13.1, 13.1], "log10_prefactor": 17.2}], "chd*": [{"step": "chd* → cyclo[CH2CHCHCHCHCH]* + H*", "rev-vdW-DF2": [-0.78, 0.02, 13.0, 13.1, 13.1], "r²SCAN+rVV10": [-0.83, 0.02, 13.0, 13.1, 13.1], "optB88-vdW": [-0.72, 0.09, 13.0, 13.1, 13.1], "RPBE": [-0.64, 0.1, 12.9, 12.9, 13.0], "bonds_at_the_saddle": "C–H 1.39 Å", "log10_prefactor": 13.2}, {"step": "chd* → chd(g)", "rev-vdW-DF2": [2.48, 2.48, -8.4, -3.8, -0.6], "r²SCAN+rVV10": [2.89, 2.89, -12.8, -7.4, -3.7], "optB88-vdW": [2.29, 2.29, -6.4, -2.1, 0.8], "RPBE": [0.72, 0.72, 10.3, 11.7, 12.6], "log10_prefactor": 18.0}], "dmpd*": [{"step": "dmpd* → CH3C(CH)CHC(CH2)CH3* + H*", "rev-vdW-DF2": [-0.44, 0.32, 10.8, 11.2, 11.5], "r²SCAN+rVV10": [-0.46, 0.3, 11.1, 11.5, 11.7], "optB88-vdW": [-0.41, 0.39, 10.1, 10.6, 11.0], "RPBE": [-0.43, 0.35, 10.5, 11.0, 11.3], "bonds_at_the_saddle": "C–H 1.56 Å", "log10_prefactor": 14.1}], "(EtCp)*": [{"step": "(EtCp)* → cyclo[C(CHCH3)CHCHCHCH]* + H*", "rev-vdW-DF2": [-0.63, 0.17, 12.1, 12.3, 12.4], "r²SCAN+rVV10": [-0.68, 0.17, 12.1, 12.2, 12.4], "optB88-vdW": [-0.57, 0.24, 11.4, 11.7, 11.9], "RPBE": [-0.48, 0.24, 11.3, 11.6, 11.8], "bonds_at_the_saddle": "C–H 1.46 Å", "log10_prefactor": 13.7}]}, "the_precursor_alone": {"about": "One dose and purge of the precursor on the clean face at 400 °C, in rev-vdW-DF2's simulation.", "gases_given_off_less_taken_up_per_nm2": {"H2(g)": 9.0, "Ru(EtCp)(dmpd)(g)": -1.3}, "left_on_each_nm2": {"CCHCHC*": 2.2, "CCHCHC(C)CHC*": 1.1, "CCHC*": 0.38, "CCHCHCCHC*": 0.095}, "one_of_its_routes": "Ru(EtCp)(dmpd)(g) → Ru(s) + CCHCHC(C)CHC* + CCHCHC* + CCHC* + 7 H2(g)", "steps": [{"step": "Ru(EtCp)(dmpd)(g) → Ru(EtCp)(dmpd)*", "values": "as above"}, {"step": "Ru(EtCp)(dmpd)* → Ru(CH3C(CH)CHC(CH2)CH3)(EtCp)* + H*", "values": "as above"}, {"step": "Ru(CH3C(CH)CHC(CH2)CH3)(EtCp)* → Ru(EtCp)* + CH3C(CH)CHC(CH2)CH3*", "values": "as above"}, {"step": "Ru(EtCp)* → Ru(cyclo[C(CHCH3)CHCHCHCH])* + H*", "values": "as above"}, {"step": "Ru(cyclo[C(CHCH3)CHCHCHCH])* → Ru* + cyclo[C(CHCH3)CHCHCHCH]*", "values": "as above"}, {"step": "CH3C(CH)CHC(CH2)CH3* → CH3C(C)CHC(CH2)CH3* + H*", "values": "as above"}, {"step": "CH3C(C)CHC(CH2)CH3* → CH3C(C)CHC(CH)CH3* + H*", "values": "as above"}, {"step": "CH3C(C)CHC(CH)CH3* → CH3C(C)CHC(C)CH3* + H*", "values": "as above"}, {"step": "cyclo[C(CHCH3)CHCHCHCH]* → cyclo[C(CHCH2)CHCHCHCH]* + H*", "rev-vdW-DF2": [-0.41, 0.56, 8.0, 8.8, 9.4], "r²SCAN+rVV10": [-0.52, 0.54, 8.2, 9.0, 9.6], "optB88-vdW": [-0.26, 0.66, 6.9, 7.9, 8.7], "RPBE": [-0.18, 0.69, 6.5, 7.6, 8.4], "bonds_at_the_saddle": "C–H 1.38 Å", "log10_prefactor": 13.7}, {"step": "cyclo[C(CHCH2)CHCHCHCH]* → cyclo[C(CHCH)CHCHCHCH]* + H*", "rev-vdW-DF2": [-0.18, 0.42, 9.8, 10.3, 10.7], "r²SCAN+rVV10": [-0.22, 0.42, 9.8, 10.4, 10.8], "optB88-vdW": [-0.1, 0.49, 9.0, 9.7, 10.2], "RPBE": [-0.09, 0.5, 8.9, 9.6, 10.1], "bonds_at_the_saddle": "C–H 1.59 Å", "log10_prefactor": 14.0}, {"step": "CH3C(C)CHC(C)CH3* → CH3C(C)CH* + CH3CC*", "values": "as above"}, {"step": "cyclo[C(CHCH)CHCHCHCH]* → cyclo[C(CHC)CHCHCHCH]* + H*", "rev-vdW-DF2": [-0.24, 0.36, 10.5, 11.0, 11.4], "r²SCAN+rVV10": [-0.29, 0.35, 10.5, 11.0, 11.4], "optB88-vdW": [-0.18, 0.4, 10.0, 10.6, 11.0], "RPBE": [-0.21, 0.38, 10.2, 10.8, 11.2], "bonds_at_the_saddle": "C–H 1.61 Å", "log10_prefactor": 14.1}, {"step": "cyclo[C(CHC)CHCHCHCH]* → CHCHCHC(CH)CHC*", "rev-vdW-DF2": [0.29, 0.95, 3.1, 4.8, 6.0], "r²SCAN+rVV10": [0.22, 1.0, 2.5, 4.3, 5.5], "optB88-vdW": [0.44, 1.01, 2.5, 4.2, 5.5], "RPBE": [0.43, 1.0, 2.5, 4.3, 5.5], "bonds_at_the_saddle": "C–C 1.99 Å", "log10_prefactor": 13.1}, {"step": "CHCHCHC(CH)CHC* → CCHCHC(CH)CHC* + H*", "rev-vdW-DF2": [-0.34, 0.25, 11.5, 11.8, 12.1], "r²SCAN+rVV10": [-0.38, 0.25, 11.5, 11.8, 12.1], "optB88-vdW": [-0.31, 0.27, 11.2, 11.6, 11.9], "RPBE": [-0.33, 0.25, 11.4, 11.8, 12.0], "bonds_at_the_saddle": "C–H 1.60 Å", "log10_prefactor": 14.0}, {"step": "CCHCHC(CH)CHC* → CCHCHC(C)CHC* + H*", "rev-vdW-DF2": [-0.23, 0.34, 10.6, 11.2, 11.6], "r²SCAN+rVV10": [-0.27, 0.39, 10.1, 10.7, 11.2], "optB88-vdW": [-0.18, 0.29, 11.2, 11.6, 12.0], "RPBE": [-0.19, 0.18, 12.4, 12.6, 12.8], "bonds_at_the_saddle": "C–H 1.61 Å", "log10_prefactor": 14.2}, {"step": "CH3C(C)CH* → CH3C(C)C* + H*", "values": "as above"}, {"step": "CH3C(C)C* → CH3CC* + C*", "values": "as above"}, {"step": "CH3CC* → CH3C* + C*", "times": "2", "rev-vdW-DF2": [-0.33, 0.95, 3.1, 4.8, 6.0], "r²SCAN+rVV10": [-0.43, 0.98, 2.9, 4.6, 5.9], "optB88-vdW": [-0.35, 0.95, 3.2, 4.9, 6.1], "RPBE": [-0.28, 0.96, 3.0, 4.7, 5.9], "bonds_at_the_saddle": "C–C 2.07 Å", "log10_prefactor": 13.2}, {"step": "CH3C* → CH2C* + H*", "times": "2", "rev-vdW-DF2": [-0.1, 0.47, 8.3, 8.9, 9.4], "r²SCAN+rVV10": [-0.18, 0.42, 8.8, 9.3, 9.8], "optB88-vdW": [-0.01, 0.56, 7.3, 8.1, 8.7], "RPBE": [0.08, 0.64, 6.5, 7.5, 8.2], "bonds_at_the_saddle": "C–H 1.61 Å", "log10_prefactor": 13.1}, {"step": "CH2C* → CHC* + H*", "times": "2", "rev-vdW-DF2": [-0.1, 0.81, 6.2, 7.5, 8.4], "r²SCAN+rVV10": [-0.18, 0.77, 6.6, 7.8, 8.7], "optB88-vdW": [0.03, 0.94, 4.8, 6.3, 7.4], "RPBE": [0.05, 0.93, 4.9, 6.4, 7.4], "bonds_at_the_saddle": "C–H 1.48 Å", "log10_prefactor": 14.6}, {"step": "CHC* + C* → CCHC*", "times": "2", "rev-vdW-DF2": [0.33, 1.23, 0.0, 2.3, 3.9], "r²SCAN+rVV10": [0.47, 1.34, -1.1, 1.4, 3.1], "optB88-vdW": [0.3, 1.25, -0.1, 2.2, 3.8], "RPBE": [0.27, 1.23, 0.1, 2.3, 3.9], "bonds_at_the_saddle": "C–C 1.90 Å", "log10_prefactor": 13.1}, {"step": "CCHC* + H* → CHCHC*", "values": "as above"}, {"step": "CHCHC* + C* → CCHCHC*", "values": "as above"}, {"step": "2 H* → H2*, with no saddle by assumption", "times": "7", "note": "Many starts of H2* fell apart as they relaxed on the learned potential PET-MAD, so the simulation lets it split and rejoin with no saddle, beside any path that has one. DFT didn't test that.", "reaction_energy_eV": {"rev-vdW-DF2": 0.71, "r²SCAN+rVV10": 0.77, "optB88-vdW": 0.67, "RPBE": 0.66}}, {"step": "H2* → H2(g)", "times": "7", "rev-vdW-DF2": [0.52, 0.52, 9.1, 9.9, 10.5], "r²SCAN+rVV10": [0.69, 0.69, 7.3, 8.5, 9.3], "optB88-vdW": [0.44, 0.44, 9.9, 10.6, 11.1], "RPBE": [0.28, 0.28, 11.6, 12.0, 12.3], "log10_prefactor": 14.5}, {"step": "Ru* → Ru(s)", "values": "as above"}]}, "by_thermodynamics": {"about": "Each reactant's most favourable overall reaction by itself or with the film, whatever its rate, among the calculated solids and this network's gases, by rev-vdW-DF2's free energy at 300 °C.", "Ru(EtCp)(dmpd)": {"reaction": "Ru(EtCp)(dmpd)(g) → Ru(s) + 9 C(s) + 5 CH4(g)", "electronic energy, and free energy at 200, 300 and 400 °C with each gas at 1 bar, in eV": {"rev-vdW-DF2": [-5.27, -7.92, -8.41, -8.88], "r²SCAN+rVV10": [-5.35, -8.01, -8.5, -8.97], "optB88-vdW": [-5.42, -8.07, -8.56, -9.03], "RPBE": [-4.61, -7.27, -7.76, -8.23]}, "agreement": "The functionals agree on the sign at 300 °C, where they differ by up to 0.80 eV, or 10% of its mean size."}, "chd": {"reaction": "chd(g) → 4 C(s) + 2 CH4(g)", "electronic energy, and free energy at 200, 300 and 400 °C with each gas at 1 bar, in eV": {"rev-vdW-DF2": [-2.61, -3.19, -3.29, -3.38], "r²SCAN+rVV10": [-2.76, -3.33, -3.44, -3.53], "optB88-vdW": [-2.65, -3.22, -3.32, -3.42], "RPBE": [-2.14, -2.71, -2.81, -2.91]}, "agreement": "The functionals agree on the sign at 300 °C, where they differ by up to 0.63 eV, or 20% of its mean size."}}, "decomposition_in_the_gas": {"method": "Single points in Gaussian bases in our DFT code, on PBE0-D3(BJ) structures, for the single steps that a search with the learned potential OrbMol-v2 found likeliest. Saddles have transition-state theory's rates, and bonds that break without one a ceiling, from rejoining at every collision. The rates are for 10 Pa of the vapour in 100 Pa of N2, and are forward ones alone, so less is lost where the products rejoin. Surfaces, chains and routes of several steps aren't counted, and can be far faster. Against 5 measured rates of silanes' and aluminium alkyls' eliminations at high pressure, the rates were off by a mean factor of 18.1 in ωB97M-V, 19.8 in PBE0-D3(BJ) and 86.0 in r²SCAN-D4. As free-energy barriers, in ωB97M-V, 8 differences between them of over 0.2 eV (0.68 on average) were 29% off, and 100% had the right sign. So ωB97M-V missed our pass mark (tenfold, with differences under 50% off and 85% right in sign). No transition metal's rate was checked, nor the slowing at low pressure. These rates aren't in the simulation.", "Ru(EtCp)(dmpd)": {"fastest_at_400_°C": "Ru(EtCp)(dmpd) → Ru(cyclo[C(CH2)CHCHCHCH])(dmpd) + CH3", "log10 of a ceiling on the calculated channels' forward rate per second at 200, 300 and 400 °C": {"ωB97M-V": [-18.6, -11.9, -7.2], "PBE0-D3(BJ)": [-16.9, -10.5, -6.0], "r²SCAN-D4": [-13.4, -7.6, -3.6], "ωB97M(2)": [-18.8, -12.1, -7.4]}}, "chd": {"fastest_at_400_°C": "chd → cyclo[CH2CHCHCHCHCH] + H", "doubts": ["A molecule with a ring or a multiple bond often falls apart fastest by a shift of hydrogen, a retro-ene step or its ring's opening, which the total lacks."], "log10 of a ceiling on the calculated channels' forward rate per second at 200, 300 and 400 °C": {"ωB97M-V": [-17.9, -11.9, -7.6], "PBE0-D3(BJ)": [-15.8, -10.2, -6.2], "r²SCAN-D4": [-14.8, -9.3, -5.4], "ωB97M(2)": [-18.4, -12.3, -7.9], "CCSD(T)": [-18.5, -12.3, -8.0]}}}}, "simulated_growth": {"about": "Simulated every 25 °C. Growth is the metal's atoms a nm² in the last cycle, and counts from 0.15. It's unlimited, as in chemical vapour deposition, if it's over 30 or if a dose of the precursor by itself still deposits over a quarter as much after 200 to 1,900 s of it, on the shared steps, which lack any traps or routes that this cycle's add. That deposit may then still be changing, by tenfold or more. What one reactant deposits otherwise is named at about that share, and etching is a net loss of the metal. Such rates assume an endless supply of gas. Self-limited growth needn't be saturated, since the cycle may clear the residues that stop a reactant by itself. A window is where growth is self-limited, the metal's share of the deposit is within 9 at.% of the film's, the precursor doesn't go on depositing with its residues, and no foreign solid is named. One is named only if it's favoured at the end of every dose (in unlimited growth, of the precursor's), among the elements and the incomplete set of compounds, nearly all binary, that were calculated. The face also has to hold over one atom a nm² of each of its foreign elements, even if only in whole ligands, so a solid may be favoured within a window too. Of several, the one that gains most for each of its atoms is named, though another may be more stable. All four functionals put every checked deposition from a halide, a carbonyl or RuO4 too far uphill, by about half of its enthalpy's mean size, so a lack of growth, or etching, may be false even where they agree.", "doubt": "The precursor's carbon has no sink in the model's main runs, so any that stays shuts the face, and limits the growth by assumption. A lack of deposition by the precursor alone, or a window's upper end, is therefore no sign that it's stable. In the other limit, if its carbon can also become graphite with no barrier, which may be too easy, the precursor alone first goes on depositing at 250 °C in rev-vdW-DF2. Only bare C atoms and chains become graphite, so any other fragments can jam the face, and delay that by over 100 K.", "rev-vdW-DF2": {"outcomes": {"50 to 650 °C": "no growth of Ru, with solid C favoured"}, "°C": [100, 150, 200, 250, 300, 350, 400], "Ru in a cycle": [0, 0, 0, 0, 0, 0, 0], "Ru from the precursor alone, with no sink for its carbon": [0, 0, 0, 0, 0, 0, 0], "Ru from the precursor alone, if its residues can form solids, and its carbon graphite, with no barrier": [0, 0, 0, 1.5, 3.6, 25, 530], "C left in broken ligands by its first dose": [20, 20, 20, 19, 19, 19, 19], "at_400_°C_where_the_cycles_give_no_growth": {"left_on_each_nm2": {"CCHCHC(C)CHC*": 1.8, "CCHCHC*": 1.4, "CCHC*": 0.2, "CCHCHCCHC*": 0.054}, "most_limiting_step": "C2H2* → C2H2(g), in the dose and purge of chd. Its barrier on the bare face is 3.22 eV. Made ten times faster both ways, it raises the growth a few cycles later from 0.00022 to 0.0014, the most of 17 tried that pile up no residue. Over the last 20 of 200 more cycles the mean growth is 0.002 with that haste, and 0.00022 without."}}, "r²SCAN+rVV10": {"outcomes": {"50 to 650 °C": "no growth of Ru, with solid C favoured"}, "°C": [100, 150, 200, 250, 300, 350, 400], "Ru in a cycle": [0, 0, 0, 0, 0, 0, 0], "Ru from the precursor alone, with no sink for its carbon": [0, 0, 0, 0, 0, 0, 0], "Ru from the precursor alone, if its residues can form solids, and its carbon graphite, with no barrier": [0, 0, 0, 0, 1.6, 4.0, 42], "C left in broken ligands by its first dose": [21, 20, 20, 20, 19, 19, 19], "at_400_°C_where_the_cycles_give_no_growth": {"left_on_each_nm2": {"CCHCHC*": 2.4, "CCHCHC(C)CHC*": 1.1, "CCHC*": 0.17, "CCHCHCCHC*": 0.085}, "most_limiting_step": "chd* → cyclo[CH2CHCHCHCHCH]* + H*, in the dose and purge of chd. Its barrier on the bare face is 0.02 eV. Made ten times faster both ways, it raises the growth a few cycles later from 0.00023 to 0.0011, the most of 21 tried that pile up no residue. Over the last 20 of 200 more cycles the mean growth is 0.0015 with that haste, and 0.00023 without."}}, "optB88-vdW": {"outcomes": {"50 to 650 °C": "no growth of Ru, with solid C favoured"}, "°C": [100, 150, 200, 250, 300, 350, 400], "Ru in a cycle": [0, 0, 0.0062, 0, 0.013, 0, 0], "Ru from the precursor alone, with no sink for its carbon": [0, 0, 0, 0, 0, 0, 0], "Ru from the precursor alone, if its residues can form solids, and its carbon graphite, with no barrier": [0, 0, 0, 1.2, 3.9, 30, 380], "C left in broken ligands by its first dose": [18, 18, 18, 18, 18, 18, 18], "at_400_°C_where_the_cycles_give_no_growth": {"left_on_each_nm2": {"CCHCHC(C)CHC*": 1.9, "CCHCHC*": 1.3, "CCHC*": 0.15}, "most_limiting_step": "C2H2* → C2H2(g), in the dose and purge of chd. Its barrier on the bare face is 3.00 eV. Made ten times faster both ways, it raises the growth a few cycles later from 0.00086 to 0.0065, the most of 20 tried that pile up no residue. Over the last 20 of 200 more cycles the mean growth is 0.0071 with that haste, and 0.00086 without."}}, "RPBE": {"outcomes": {"50 to 75 °C": "no growth of Ru", "100 to 650 °C": "no growth of Ru, with solid C favoured"}, "°C": [100, 150, 200, 250, 300, 350, 400], "Ru in a cycle": [0, 0, 0, 0, 0, 0, 0], "Ru from the precursor alone, with no sink for its carbon": [0, 0, 0, 0, 0, 0, 0], "Ru from the precursor alone, if its residues can form solids, and its carbon graphite, with no barrier": [0, 0, 0, 0, 0, 0, 0], "C left in broken ligands by its first dose": [0, 0, 0, 0, 0, 0, 0], "at_400_°C_where_the_cycles_give_no_growth": {"left_on_each_nm2": {"C*": 3.2, "CCHC*": 0.41, "CCHCHC*": 0.3, "C2*": 0.23}}}, "rev-vdW-DF2, if every adsorbate crowds every other": {"50 to 650 °C": "no growth of Ru, with solid C favoured"}}, "one_simulated_cycle": {"about": "Cycle 100 of rev-vdW-DF2's simulation at 400 °C, on each nm². Only the largest amounts are given.", "doses": [{"dose": "Ru(EtCp)(dmpd)", "gases_given_off_less_taken_up": {"H2(g)": 0.022}, "left_after_its_purge": {"CCHCHC(C)CHC*": 1.8, "CCHCHC*": 1.3, "CCHC*": 0.26, "CCHCHCCHC*": 0.057}}, {"dose": "chd", "gases_given_off_less_taken_up": {"chd(g)": -260, "C6H6(g)": 260, "H2(g)": 260}, "left_after_its_purge": {"CCHCHC(C)CHC*": 1.8, "CCHCHC*": 1.4, "CCHC*": 0.2, "CCHCHCCHC*": 0.054}}]}, "simulated_window_up_to_400_°C": {"rev-vdW-DF2": "none", "r²SCAN+rVV10": "none", "optB88-vdW": "none", "RPBE": "none", "agreement": "No functional has one.", "rev-vdW-DF2, if every adsorbate crowds every other": "none"}}